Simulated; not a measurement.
{"series": "The ions of NiCl2L (L neutral), in the gas", "what_changes": "the ligand L", "about": "These values are gathered from the members' own records, and the series may have further members that aren't given here. A pair of members is compared in the methods that have both. The methods disagree on it if two put it in opposite orders, each by more than any stated margin, and it's otherwise too close to tell if one is within that margin. Signs are counted likewise. A percentage is null where the mean size is within the margin. Agreement between methods doesn't show that they're right.", "quantities": [{"quantity": "the vertical ionisation energy, in eV", "methods_and_checks": ["Single points in PySCF, in a triple-zeta basis with diffuse functions (quadruple zeta for CCSD(T)), on ωB97X-D3(BJ) structures, with a shared spin–orbit shift and, unless the value is vertical, zero-point energy. A member may never have been made. The check that follows covers only the members that are marked as within it. On 24 measured vertical ionisation energies of transition metals' compounds (d⁰ and d¹⁰ halides and oxides, metallocenes and two carbonyls), ωB97M-V is off by a mean of 0.22 eV (2.3%), which passes the limit of 5% that was set beforehand, as do its trends."], "members": [{"member": "NiCl2(cod) (L = cod, 1,5-cyclooctadiene)", "ωB97M-V": 9.32, "PBE0-D3(BJ)": 8.9, "r²SCAN-D4": 8.42, "B2GP-PLYP-D3(BJ)": 9.07}, {"member": "NiCl2(C2H4) (L = C2H4, ethylene)", "note": "In B2GP-PLYP-D3(BJ), NiCl2(C2H4)⁺ at the neutral's structure slid away from the electronic state that it started in.", "ωB97M-V": 10.34, "PBE0-D3(BJ)": 9.97, "r²SCAN-D4": 9.49, "B2GP-PLYP-D3(BJ)": 10.6, "CCSD(T)": 10.19}, {"member": "NiCl2(PH3) (L = PH3, phosphine)", "note": "In ωB97M-V, NiCl2(PH3)⁺ at the neutral's structure is a mixture of spins (⟨S²⟩ is 1.01, against 0.75 for a pure doublet), and no energy is corrected for that. In B2GP-PLYP-D3(BJ), NiCl2(PH3)⁺ at the neutral's structure slid away from the electronic state that it started in.", "ωB97M-V": 9.82, "PBE0-D3(BJ)": 9.56, "r²SCAN-D4": 9.12, "B2GP-PLYP-D3(BJ)": 10.04, "CCSD(T)": 9.74}, {"member": "NiCl2(AsH3) (L = AsH3, arsine)", "note": "In ωB97M-V, NiCl2(AsH3)⁺ at the neutral's structure is a mixture of spins (⟨S²⟩ is 1.07, against 0.75 for a pure doublet), and no energy is corrected for that.", "ωB97M-V": 9.82, "PBE0-D3(BJ)": 9.56, "r²SCAN-D4": 9.15, "B2GP-PLYP-D3(BJ)": 9.88, "CCSD(T)": 9.71}, {"member": "NiCl2(NH3) (L = NH3, ammine)", "note": "In B2GP-PLYP-D3(BJ), NiCl2(NH3)⁺ at the neutral's structure slid away from the electronic state that it started in.", "ωB97M-V": 10.23, "PBE0-D3(BJ)": 9.83, "r²SCAN-D4": 9.35, "B2GP-PLYP-D3(BJ)": 10.46, "CCSD(T)": 10.21}, {"member": "NiCl2(NHMe2) (L = NHMe2, dimethylamine)", "note": "In ωB97M-V, NiCl2(NHMe2)⁺ at the neutral's structure is a mixture of spins (⟨S²⟩ is 1.10, against 0.75 for a pure doublet), and no energy is corrected for that.", "ωB97M-V": 9.86, "PBE0-D3(BJ)": 9.52, "r²SCAN-D4": 9.0, "B2GP-PLYP-D3(BJ)": 9.93, "CCSD(T)": 9.82}, {"member": "NiCl2(NMe3) (L = NMe3, trimethylamine)", "note": "In ωB97M-V, NiCl2(NMe3)⁺ at the neutral's structure is a mixture of spins (⟨S²⟩ is 1.15, against 0.75 for a pure doublet), and no energy is corrected for that.", "ωB97M-V": 9.81, "PBE0-D3(BJ)": 9.45, "r²SCAN-D4": 8.93, "B2GP-PLYP-D3(BJ)": 9.9}, {"member": "NiCl2(py) (L = py, pyridine)", "note": "In B2GP-PLYP-D3(BJ), NiCl2(py)⁺ at the neutral's structure slid away from the electronic state that it started in.", "ωB97M-V": 9.9, "PBE0-D3(BJ)": 9.5, "r²SCAN-D4": 9.0, "B2GP-PLYP-D3(BJ)": 10.1}, {"member": "NiCl2(NCMe) (L = NCMe, acetonitrile)", "note": "In B2GP-PLYP-D3(BJ), NiCl2(NCMe)⁺ at the neutral's structure slid away from the electronic state that it started in.", "ωB97M-V": 9.92, "PBE0-D3(BJ)": 9.54, "r²SCAN-D4": 9.11, "B2GP-PLYP-D3(BJ)": 10.1, "CCSD(T)": 9.92}, {"member": "NiCl2(tmeda) (L = tmeda, tetramethylethylenediamine)", "ωB97M-V": 8.83, "PBE0-D3(BJ)": 8.42, "r²SCAN-D4": 7.91, "B2GP-PLYP-D3(BJ)": 8.82}, {"member": "NiCl2(OH2) (L = OH2, aqua)", "note": "In B2GP-PLYP-D3(BJ) and CCSD(T), NiCl2(OH2)⁺ at the neutral's structure slid away from the electronic state that it started in.", "ωB97M-V": 10.63, "PBE0-D3(BJ)": 10.21, "r²SCAN-D4": 9.76, "B2GP-PLYP-D3(BJ)": 10.8, "CCSD(T)": 10.74}, {"member": "NiCl2(OMe2) (L = OMe2, dimethyl ether)", "note": "In B2GP-PLYP-D3(BJ), NiCl2(OMe2)⁺ at the neutral's structure slid away from the electronic state that it started in.", "ωB97M-V": 10.29, "PBE0-D3(BJ)": 9.88, "r²SCAN-D4": 9.4, "B2GP-PLYP-D3(BJ)": 10.45, "CCSD(T)": 10.27}, {"member": "NiCl2(thf) (L = thf, tetrahydrofuran)", "note": "In B2GP-PLYP-D3(BJ), NiCl2(thf)⁺ at the neutral's structure slid away from the electronic state that it started in.", "ωB97M-V": 10.1, "PBE0-D3(BJ)": 9.69, "r²SCAN-D4": 9.15, "B2GP-PLYP-D3(BJ)": 10.27}, {"member": "NiCl2(SMe2) (L = SMe2, dimethyl sulfide)", "note": "In ωB97M-V, NiCl2(SMe2)⁺ at the neutral's structure is a mixture of spins (⟨S²⟩ is 1.20, against 0.75 for a pure doublet), and no energy is corrected for that.", "ωB97M-V": 9.56, "PBE0-D3(BJ)": 9.27, "r²SCAN-D4": 8.83, "B2GP-PLYP-D3(BJ)": 9.63, "CCSD(T)": 9.55}], "agreement": {"margin": 0.05, "all methods": {"on_each_member's_sign": {"agree": 14, "disagree": 0}, "on_each_pair's_order": {"agree": 71, "disagree": 5, "too_close_to_tell": 15}}, "PBE0-D3(BJ) against ωB97M-V": {"on_each_member's_sign": {"agree": 14, "disagree": 0}, "on_each_pair's_order": {"agree": 75, "disagree": 2, "too_close_to_tell": 14}, "mean_difference": -0.366, "mean_absolute_difference_as_percent_of_the_mean_size": 3.7, "mean_absolute_difference_in_changes_between_members_as_percent_of_their_mean_size": 12.6}, "r²SCAN-D4 against ωB97M-V": {"on_each_member's_sign": {"agree": 14, "disagree": 0}, "on_each_pair's_order": {"agree": 74, "disagree": 2, "too_close_to_tell": 15}, "mean_difference": -0.844, "mean_absolute_difference_as_percent_of_the_mean_size": 8.5, "mean_absolute_difference_in_changes_between_members_as_percent_of_their_mean_size": 18.5}, "B2GP-PLYP-D3(BJ) against ωB97M-V": {"on_each_member's_sign": {"agree": 14, "disagree": 0}, "on_each_pair's_order": {"agree": 81, "disagree": 0, "too_close_to_tell": 10}, "mean_difference": 0.116, "mean_absolute_difference_as_percent_of_the_mean_size": 1.5, "mean_absolute_difference_in_changes_between_members_as_percent_of_their_mean_size": 27.1}, "CCSD(T) against ωB97M-V": {"on_each_member's_sign": {"agree": 9, "disagree": 0}, "on_each_pair's_order": {"agree": 31, "disagree": 0, "too_close_to_tell": 5}, "mean_difference": -0.0356, "mean_absolute_difference_as_percent_of_the_mean_size": 0.6, "mean_absolute_difference_in_changes_between_members_as_percent_of_their_mean_size": 21.4}}}, {"quantity": "the adiabatic ionisation energy, in eV", "methods_and_checks": ["Single points in PySCF, in a triple-zeta basis with diffuse functions (quadruple zeta for CCSD(T)), on ωB97X-D3(BJ) structures, with a shared spin–orbit shift and, unless the value is vertical, zero-point energy. A member may never have been made. Each ion has the lowest form that any start reached. Other isomers weren't searched for, and may lie lower. The check that follows covers only the members that are marked as within it. On 23 measured adiabatic ionisation energies of transition metals' compounds (small oxides, carbonyls, Cp compounds and three monofluorides), ωB97M-V is off by a mean of 0.22 eV (2.9%), which passes the limit of 5% that was set beforehand, as do its trends."], "members": [{"member": "NiCl2(cod) (L = cod, 1,5-cyclooctadiene)", "note": "NiCl2(cod)⁺ has 1 new Cl–C contact at a bonding distance (1.84 Å). So this value isn't comparable with an intact ion's. In ωB97M-V, NiCl2(cod)⁺ is a mixture of spins (⟨S²⟩ is 1.00, against 0.75 for a pure doublet), and no energy is corrected for that.", "ωB97M-V": 8.47, "PBE0-D3(BJ)": 8.25, "r²SCAN-D4": 8.01, "B2GP-PLYP-D3(BJ)": 8.71}, {"member": "NiCl2(C2H4) (L = C2H4, ethylene)", "note": "NiCl2(C2H4)⁺ has 1 new Cl–C contact at a bonding distance (1.86 Å). So this value isn't comparable with an intact ion's. In the reference determinant of CCSD(T), NiCl2(C2H4)⁺ is a mixture of spins (⟨S²⟩ is 1.25, against 0.75 for a pure doublet), which makes CCSD(T) and B2GP-PLYP-D3(BJ) less sure.", "ωB97M-V": 9.4, "PBE0-D3(BJ)": 9.16, "r²SCAN-D4": 8.98, "B2GP-PLYP-D3(BJ)": 9.63, "CCSD(T)": 9.27}, {"member": "NiCl2(PH3) (L = PH3, phosphine)", "note": "In the reference determinant of CCSD(T), NiCl2(PH3)⁺ is a mixture of spins (⟨S²⟩ is 1.08, against 0.75 for a pure doublet), which makes CCSD(T) and B2GP-PLYP-D3(BJ) less sure.", "ωB97M-V": 9.27, "PBE0-D3(BJ)": 9.09, "r²SCAN-D4": 8.72, "B2GP-PLYP-D3(BJ)": 9.37, "CCSD(T)": 9.06}, {"member": "NiCl2(AsH3) (L = AsH3, arsine)", "note": "In the reference determinant of CCSD(T), NiCl2(AsH3)⁺ is a mixture of spins (⟨S²⟩ is 1.15, against 0.75 for a pure doublet), which makes CCSD(T) and B2GP-PLYP-D3(BJ) less sure.", "ωB97M-V": 9.3, "PBE0-D3(BJ)": 9.12, "r²SCAN-D4": 8.79, "B2GP-PLYP-D3(BJ)": 9.4, "CCSD(T)": 9.07}, {"member": "NiCl2(NH3) (L = NH3, ammine)", "note": "The methods disagree on the spin of NiCl2(NH3)⁺: the quartet is lower in PBE0-D3(BJ) and r²SCAN-D4, by up to 0.57 eV. The relaxed NiCl2(NH3)⁺ is taken as the doublet in every method. In r²SCAN-D4 the adiabatic ionisation energy is above the vertical one, by up to 0.29 eV in electronic energy, which a method's own lowest structures and states couldn't give. These are single points on ωB97X-D3(BJ)'s, so at least one of the two values is poor there. Its own record has more doubts.", "ωB97M-V": 9.88, "PBE0-D3(BJ)": 9.7, "r²SCAN-D4": 9.67, "B2GP-PLYP-D3(BJ)": 9.91, "CCSD(T)": 9.99}, {"member": "NiCl2(NHMe2) (L = NHMe2, dimethylamine)", "note": "NiCl2(NHMe2)⁺ has 1 stretched or broken Ni–N bond (3.57 Å). Without the long bond, its pieces are NiCl2 (Hirshfeld charge +0.16) and C2H7N (Hirshfeld charge +0.84). So this value isn't comparable with an intact ion's. The methods disagree on the spin of NiCl2(NHMe2)⁺: the doublet is lower in PBE0-D3(BJ) and r²SCAN-D4, by up to 0.59 eV. The relaxed NiCl2(NHMe2)⁺ is taken as the quartet in every method. In r²SCAN-D4 the adiabatic ionisation energy is above the vertical one, by up to 0.26 eV in electronic energy, which a method's own lowest structures and states couldn't give. These are single points on ωB97X-D3(BJ)'s, so at least one of the two values is poor there.", "ωB97M-V": 9.35, "PBE0-D3(BJ)": 9.17, "r²SCAN-D4": 9.15, "B2GP-PLYP-D3(BJ)": 9.42, "CCSD(T)": 9.62}, {"member": "NiCl2(NMe3) (L = NMe3, trimethylamine)", "note": "NiCl2(NMe3)⁺ has 1 stretched or broken Ni–N bond (5.39 Å). Without the long bond, its pieces are NiCl2 (Hirshfeld charge +0.08) and C3H9N (Hirshfeld charge +0.92). So this value isn't comparable with an intact ion's.", "ωB97M-V": 8.81, "PBE0-D3(BJ)": 8.64, "r²SCAN-D4": 8.56, "B2GP-PLYP-D3(BJ)": 8.88}, {"member": "NiCl2(py) (L = py, pyridine)", "note": "The methods disagree on the spin of NiCl2(py)⁺: the quartet is lower in PBE0-D3(BJ) and r²SCAN-D4, by up to 0.70 eV. The relaxed NiCl2(py)⁺ is taken as the doublet in every method. In r²SCAN-D4 the adiabatic ionisation energy is above the vertical one, by up to 0.31 eV in electronic energy, which a method's own lowest structures and states couldn't give. These are single points on ωB97X-D3(BJ)'s, so at least one of the two values is poor there. Its own record has more doubts.", "ωB97M-V": 9.51, "PBE0-D3(BJ)": 9.31, "r²SCAN-D4": 9.31, "B2GP-PLYP-D3(BJ)": 9.49}, {"member": "NiCl2(NCMe) (L = NCMe, acetonitrile)", "note": "In r²SCAN-D4 the adiabatic ionisation energy is above the vertical one, by up to 0.20 eV in electronic energy, which a method's own lowest structures and states couldn't give. These are single points on ωB97X-D3(BJ)'s, so at least one of the two values is poor there. In ωB97M-V, NiCl2(NCMe)⁺ is a mixture of spins (⟨S²⟩ is 1.59, against 0.75 for a pure doublet), and no energy is corrected for that.", "ωB97M-V": 9.46, "PBE0-D3(BJ)": 9.27, "r²SCAN-D4": 9.31, "B2GP-PLYP-D3(BJ)": 9.48, "CCSD(T)": 9.59}, {"member": "NiCl2(tmeda) (L = tmeda, tetramethylethylenediamine)", "note": "The doublet of NiCl2(tmeda)⁺ lies too close to its quartet to be sure of its spin. ", "ωB97M-V": 8.44, "PBE0-D3(BJ)": 8.07, "r²SCAN-D4": 7.58, "B2GP-PLYP-D3(BJ)": 8.37}, {"member": "NiCl2(OH2) (L = OH2, aqua)", "note": "In r²SCAN-D4 the adiabatic ionisation energy is above the vertical one, by up to 0.19 eV in electronic energy, which a method's own lowest structures and states couldn't give. These are single points on ωB97X-D3(BJ)'s, so at least one of the two values is poor there. In ωB97M-V, NiCl2(OH2)⁺ is a mixture of spins (⟨S²⟩ is 1.56, against 0.75 for a pure doublet), and no energy is corrected for that.", "ωB97M-V": 10.15, "PBE0-D3(BJ)": 9.98, "r²SCAN-D4": 9.95, "B2GP-PLYP-D3(BJ)": 10.19, "CCSD(T)": 10.26}, {"member": "NiCl2(OMe2) (L = OMe2, dimethyl ether)", "note": "The methods disagree on the spin of NiCl2(OMe2)⁺: the quartet is lower in PBE0-D3(BJ) and r²SCAN-D4, by up to 0.58 eV. The relaxed NiCl2(OMe2)⁺ is taken as the doublet in every method. In r²SCAN-D4 the adiabatic ionisation energy is above the vertical one, by up to 0.10 eV in electronic energy, which a method's own lowest structures and states couldn't give. These are single points on ωB97X-D3(BJ)'s, so at least one of the two values is poor there. Its own record has more doubts.", "ωB97M-V": 9.79, "PBE0-D3(BJ)": 9.59, "r²SCAN-D4": 9.5, "B2GP-PLYP-D3(BJ)": 9.81, "CCSD(T)": 9.84}, {"member": "NiCl2(thf) (L = thf, tetrahydrofuran)", "note": "NiCl2(thf)⁺ has 1 stretched or broken Ni–O bond (4.19 Å), 1 stretched or broken C–H bond (6.74 Å) and 1 new Cl–H contact at a bonding distance (1.29 Å). Without the long bonds, its pieces are NiCl2H (Hirshfeld charge +0.31) and C4H7O (Hirshfeld charge +0.69). DFT tends to favour such a sharing of the charge falsely. So this value isn't comparable with an intact ion's.", "ωB97M-V": 8.56, "PBE0-D3(BJ)": 8.6, "r²SCAN-D4": 8.78, "B2GP-PLYP-D3(BJ)": 8.22}, {"member": "NiCl2(SMe2) (L = SMe2, dimethyl sulfide)", "note": "The quartet of NiCl2(SMe2)⁺ lies too close to its doublet to be sure of its spin. In ωB97M-V, NiCl2(SMe2)⁺ is a mixture of spins (⟨S²⟩ is 0.94, against 0.75 for a pure doublet), and no energy is corrected for that.", "ωB97M-V": 9.31, "PBE0-D3(BJ)": 9.05, "r²SCAN-D4": 8.59, "B2GP-PLYP-D3(BJ)": 9.45, "CCSD(T)": 9.16}], "agreement": {"margin": 0.05, "all methods": {"on_each_member's_sign": {"agree": 14, "disagree": 0}, "on_each_pair's_order": {"agree": 69, "disagree": 10, "too_close_to_tell": 12}}, "PBE0-D3(BJ) against ωB97M-V": {"on_each_member's_sign": {"agree": 14, "disagree": 0}, "on_each_pair's_order": {"agree": 81, "disagree": 0, "too_close_to_tell": 10}, "mean_difference": -0.193, "mean_absolute_difference_as_percent_of_the_mean_size": 2.1, "mean_absolute_difference_in_changes_between_members_as_percent_of_their_mean_size": 13.5}, "r²SCAN-D4 against ωB97M-V": {"on_each_member's_sign": {"agree": 14, "disagree": 0}, "on_each_pair's_order": {"agree": 78, "disagree": 3, "too_close_to_tell": 10}, "mean_difference": -0.343, "mean_absolute_difference_as_percent_of_the_mean_size": 4.0, "mean_absolute_difference_in_changes_between_members_as_percent_of_their_mean_size": 50.2}, "B2GP-PLYP-D3(BJ) against ωB97M-V": {"on_each_member's_sign": {"agree": 14, "disagree": 0}, "on_each_pair's_order": {"agree": 76, "disagree": 4, "too_close_to_tell": 11}, "mean_difference": 0.045, "mean_absolute_difference_as_percent_of_the_mean_size": 1.1, "mean_absolute_difference_in_changes_between_members_as_percent_of_their_mean_size": 24.3}, "CCSD(T) against ωB97M-V": {"on_each_member's_sign": {"agree": 9, "disagree": 0}, "on_each_pair's_order": {"agree": 29, "disagree": 0, "too_close_to_tell": 7}, "mean_difference": -0.00556, "mean_absolute_difference_as_percent_of_the_mean_size": 1.6, "mean_absolute_difference_in_changes_between_members_as_percent_of_their_mean_size": 59.7}}}, {"quantity": "the adiabatic electron affinity, in eV", "methods_and_checks": ["Single points in PySCF, in a triple-zeta basis with diffuse functions (quadruple zeta for CCSD(T)), on ωB97X-D3(BJ) structures, with a shared spin–orbit shift and, unless the value is vertical, zero-point energy. A member may never have been made. Each ion has the lowest form that any start reached. Other isomers weren't searched for, and may lie lower. The check that follows covers only the members that are marked as within it. On 36 measured adiabatic electron affinities of transition metals' compounds (mostly oxides and carbonyls, with only two halides), ωB97M-V is off by a mean of 0.20 eV (9.8%), which passes the limit of 12% that was set beforehand, as do its trends."], "members": [{"member": "NiCl2(cod) (L = cod, 1,5-cyclooctadiene)", "ωB97M-V": 2.23, "PBE0-D3(BJ)": 2.19, "r²SCAN-D4": 2.4, "B2GP-PLYP-D3(BJ)": 2.85}, {"member": "NiCl2(C2H4) (L = C2H4, ethylene)", "note": "In B2GP-PLYP-D3(BJ) the vertical affinity is above the adiabatic one, by up to 0.25 eV in electronic energy, which a method's own lowest structures and states couldn't give. These are single points on ωB97X-D3(BJ)'s, so at least one of the two values is poor there. In the reference determinant of B2GP-PLYP-D3(BJ), NiCl2(C2H4)⁻ is a mixture of spins (⟨S²⟩ is 1.20, against 0.75 for a pure doublet), which makes B2GP-PLYP-D3(BJ) less sure.", "ωB97M-V": 2.79, "PBE0-D3(BJ)": 2.75, "r²SCAN-D4": 2.85, "B2GP-PLYP-D3(BJ)": 2.75, "CCSD(T)": 2.94}, {"member": "NiCl2(PH3) (L = PH3, phosphine)", "ωB97M-V": 2.54, "PBE0-D3(BJ)": 2.44, "r²SCAN-D4": 2.44, "B2GP-PLYP-D3(BJ)": 3.06, "CCSD(T)": 2.68}, {"member": "NiCl2(AsH3) (L = AsH3, arsine)", "ωB97M-V": 2.52, "PBE0-D3(BJ)": 2.41, "r²SCAN-D4": 2.36, "B2GP-PLYP-D3(BJ)": 3.01, "CCSD(T)": 2.64}, {"member": "NiCl2(NH3) (L = NH3, ammine)", "note": "NiCl2(NH3)⁻ has 1 stretched or broken Ni–N bond (3.27 Å). Without the long bond, its pieces are NiCl2 (Hirshfeld charge -0.95) and NH3 (Hirshfeld charge -0.05). So this value isn't comparable with an intact ion's.", "ωB97M-V": 2.0, "PBE0-D3(BJ)": 1.87, "r²SCAN-D4": 1.72, "B2GP-PLYP-D3(BJ)": 2.41, "CCSD(T)": 2.04}, {"member": "NiCl2(NHMe2) (L = NHMe2, dimethylamine)", "ωB97M-V": 1.92, "PBE0-D3(BJ)": 1.8, "r²SCAN-D4": 1.7, "B2GP-PLYP-D3(BJ)": 2.35, "CCSD(T)": 2.02}, {"member": "NiCl2(NMe3) (L = NMe3, trimethylamine)", "ωB97M-V": 1.95, "PBE0-D3(BJ)": 1.83, "r²SCAN-D4": 1.73, "B2GP-PLYP-D3(BJ)": 2.37}, {"member": "NiCl2(py) (L = py, pyridine)", "ωB97M-V": 1.93, "PBE0-D3(BJ)": 1.88, "r²SCAN-D4": 1.94, "B2GP-PLYP-D3(BJ)": 2.39}, {"member": "NiCl2(NCMe) (L = NCMe, acetonitrile)", "note": "NiCl2(NCMe)⁻ has 1 stretched or broken Ni–N bond (5.86 Å). Without the long bond, its pieces are NiCl2 (Hirshfeld charge -0.91) and C2H3N (Hirshfeld charge -0.09). So this value isn't comparable with an intact ion's.", "ωB97M-V": 2.51, "PBE0-D3(BJ)": 2.38, "r²SCAN-D4": 2.19, "B2GP-PLYP-D3(BJ)": 2.91, "CCSD(T)": 2.56}, {"member": "NiCl2(tmeda) (L = tmeda, tetramethylethylenediamine)", "note": "NiCl2(tmeda)⁻ has 1 stretched or broken Ni–N bond (4.24 Å). So this value isn't comparable with an intact ion's.", "ωB97M-V": 1.02, "PBE0-D3(BJ)": 0.93, "r²SCAN-D4": 0.85, "B2GP-PLYP-D3(BJ)": 1.36}, {"member": "NiCl2(OH2) (L = OH2, aqua)", "note": "NiCl2(OH2)⁻ has 1 stretched or broken Ni–O bond (3.15 Å). Without the long bond, its pieces are NiCl2 (Hirshfeld charge -0.91) and OH2 (Hirshfeld charge -0.09). So this value isn't comparable with an intact ion's.", "ωB97M-V": 2.56, "PBE0-D3(BJ)": 2.49, "r²SCAN-D4": 2.33, "B2GP-PLYP-D3(BJ)": 3.0, "CCSD(T)": 2.64}, {"member": "NiCl2(OMe2) (L = OMe2, dimethyl ether)", "note": "NiCl2(OMe2)⁻ has 1 stretched or broken Ni–O bond (4.19 Å). Without the long bond, its pieces are NiCl2 (Hirshfeld charge -0.91) and C2H6O (Hirshfeld charge -0.09). So this value isn't comparable with an intact ion's.", "ωB97M-V": 2.29, "PBE0-D3(BJ)": 2.22, "r²SCAN-D4": 2.05, "B2GP-PLYP-D3(BJ)": 2.67, "CCSD(T)": 2.32}, {"member": "NiCl2(thf) (L = thf, tetrahydrofuran)", "note": "NiCl2(thf)⁻ has 1 stretched or broken Ni–O bond (5.31 Å). Without the long bond, its pieces are NiCl2 (Hirshfeld charge -0.90) and C4H8O (Hirshfeld charge -0.10). So this value isn't comparable with an intact ion's.", "ωB97M-V": 2.19, "PBE0-D3(BJ)": 2.12, "r²SCAN-D4": 1.97, "B2GP-PLYP-D3(BJ)": 2.58}, {"member": "NiCl2(SMe2) (L = SMe2, dimethyl sulfide)", "ωB97M-V": 2.2, "PBE0-D3(BJ)": 2.08, "r²SCAN-D4": 1.99, "B2GP-PLYP-D3(BJ)": 2.67, "CCSD(T)": 2.33}], "agreement": {"margin": 0.05, "all methods": {"on_each_member's_sign": {"agree": 14, "disagree": 0}, "on_each_pair's_order": {"agree": 63, "disagree": 9, "too_close_to_tell": 19}}, "PBE0-D3(BJ) against ωB97M-V": {"on_each_member's_sign": {"agree": 14, "disagree": 0}, "on_each_pair's_order": {"agree": 76, "disagree": 0, "too_close_to_tell": 15}, "mean_difference": -0.09, "mean_absolute_difference_as_percent_of_the_mean_size": 4.1, "mean_absolute_difference_in_changes_between_members_as_percent_of_their_mean_size": 8.3}, "r²SCAN-D4 against ωB97M-V": {"on_each_member's_sign": {"agree": 14, "disagree": 0}, "on_each_pair's_order": {"agree": 69, "disagree": 4, "too_close_to_tell": 18}, "mean_difference": -0.152, "mean_absolute_difference_as_percent_of_the_mean_size": 8.5, "mean_absolute_difference_in_changes_between_members_as_percent_of_their_mean_size": 32.4}, "B2GP-PLYP-D3(BJ) against ωB97M-V": {"on_each_member's_sign": {"agree": 14, "disagree": 0}, "on_each_pair's_order": {"agree": 70, "disagree": 6, "too_close_to_tell": 15}, "mean_difference": 0.409, "mean_absolute_difference_as_percent_of_the_mean_size": 19.0, "mean_absolute_difference_in_changes_between_members_as_percent_of_their_mean_size": 29.5}, "CCSD(T) against ωB97M-V": {"on_each_member's_sign": {"agree": 9, "disagree": 0}, "on_each_pair's_order": {"agree": 28, "disagree": 0, "too_close_to_tell": 8}, "mean_difference": 0.0933, "mean_absolute_difference_as_percent_of_the_mean_size": 3.9, "mean_absolute_difference_in_changes_between_members_as_percent_of_their_mean_size": 16.1}}}, {"quantity": "the peak of the total cross section for ionisation by electrons, in Å²", "methods_and_checks": ["The binary-encounter-Bethe (BEB) model, on PySCF's Hartree–Fock orbitals with its threshold moved to DFT's ionisation energy, or on G₀W₀'s levels from ωB97X-D3(BJ). Both have core potentials beyond Ne. On 1 measured peak cross section of a transition metal's compound, BEB on Hartree–Fock's levels is off by 0.30 Å² (2.0%), but that is too few to judge."], "members": [{"member": "NiCl2(cod) (L = cod, 1,5-cyclooctadiene)", "BEB on Hartree–Fock's levels": 26.4, "BEB on G₀W₀'s levels": 29.9}, {"member": "NiCl2(C2H4) (L = C2H4, ethylene)", "BEB on Hartree–Fock's levels": 13.6, "BEB on G₀W₀'s levels": 14.9}, {"member": "NiCl2(PH3) (L = PH3, phosphine)", "BEB on Hartree–Fock's levels": 13.3, "BEB on G₀W₀'s levels": 14.3}, {"member": "NiCl2(AsH3) (L = AsH3, arsine)", "BEB on Hartree–Fock's levels": 13.6, "BEB on G₀W₀'s levels": 14.4}, {"member": "NiCl2(NH3) (L = NH3, ammine)", "BEB on Hartree–Fock's levels": 11.8, "BEB on G₀W₀'s levels": 13.1}, {"member": "NiCl2(NHMe2) (L = NHMe2, dimethylamine)", "BEB on Hartree–Fock's levels": 16.2, "BEB on G₀W₀'s levels": 18.0}, {"member": "NiCl2(NMe3) (L = NMe3, trimethylamine)", "BEB on Hartree–Fock's levels": 18.4, "BEB on G₀W₀'s levels": 20.6}, {"member": "NiCl2(py) (L = py, pyridine)", "BEB on Hartree–Fock's levels": 19.9, "BEB on G₀W₀'s levels": 22.2}, {"member": "NiCl2(NCMe) (L = NCMe, acetonitrile)", "BEB on Hartree–Fock's levels": 14.7, "BEB on G₀W₀'s levels": 16.1}, {"member": "NiCl2(tmeda) (L = tmeda, tetramethylethylenediamine)", "BEB on Hartree–Fock's levels": 27.9, "BEB on G₀W₀'s levels": 31.6}, {"member": "NiCl2(OH2) (L = OH2, aqua)", "BEB on Hartree–Fock's levels": 11.1, "BEB on G₀W₀'s levels": 12.3}, {"member": "NiCl2(OMe2) (L = OMe2, dimethyl ether)", "BEB on Hartree–Fock's levels": 15.4, "BEB on G₀W₀'s levels": 17.0}, {"member": "NiCl2(thf) (L = thf, tetrahydrofuran)", "BEB on Hartree–Fock's levels": 19.3, "BEB on G₀W₀'s levels": 21.5}, {"member": "NiCl2(SMe2) (L = SMe2, dimethyl sulfide)", "BEB on Hartree–Fock's levels": 17.4, "BEB on G₀W₀'s levels": 19.1}], "agreement": {"BEB on G₀W₀'s levels against BEB on Hartree–Fock's levels": {"on_each_member's_sign": {"agree": 14, "disagree": 0}, "on_each_pair's_order": {"agree": 90, "disagree": 0, "too_close_to_tell": 1}, "mean_difference": 1.86, "mean_absolute_difference_as_percent_of_the_mean_size": 10.9, "mean_absolute_difference_in_changes_between_members_as_percent_of_their_mean_size": 17.1}}}, {"quantity": "the mean static electronic polarisability, in Å³", "methods_and_checks": ["ωB97M-V without its VV10 term, in PySCF, with all electrons in x2c-TZVPPall and diffuse functions. The polarisability is the electronic part alone, from the dipole in small static fields. The check that follows covers only the members that are marked as within it. On 16 measured polarisabilities (of hydrides, halides, three metallocenes and OsO4), ωB97M-V is off by a mean of 0.31 Å³ (3.6%), which passes the limit of 6% that was set beforehand, as do its trends."], "members": [{"member": "NiCl2(cod) (L = cod, 1,5-cyclooctadiene)", "ωB97M-V": 21.4}, {"member": "NiCl2(C2H4) (L = C2H4, ethylene)", "ωB97M-V": 12.0}, {"member": "NiCl2(PH3) (L = PH3, phosphine)", "ωB97M-V": 12.5}, {"member": "NiCl2(AsH3) (L = AsH3, arsine)", "ωB97M-V": 13.3}, {"member": "NiCl2(NH3) (L = NH3, ammine)", "ωB97M-V": 10.1}, {"member": "NiCl2(NHMe2) (L = NHMe2, dimethylamine)", "ωB97M-V": 13.5}, {"member": "NiCl2(NMe3) (L = NMe3, trimethylamine)", "ωB97M-V": 15.2}, {"member": "NiCl2(py) (L = py, pyridine)", "ωB97M-V": 17.7}, {"member": "NiCl2(NCMe) (L = NCMe, acetonitrile)", "ωB97M-V": 12.9}, {"member": "NiCl2(tmeda) (L = tmeda, tetramethylethylenediamine)", "ωB97M-V": 21.3}, {"member": "NiCl2(OH2) (L = OH2, aqua)", "ωB97M-V": 9.52}, {"member": "NiCl2(OMe2) (L = OMe2, dimethyl ether)", "ωB97M-V": 12.9}, {"member": "NiCl2(thf) (L = thf, tetrahydrofuran)", "ωB97M-V": 15.7}, {"member": "NiCl2(SMe2) (L = SMe2, dimethyl sulfide)", "ωB97M-V": 15.2}]}]}